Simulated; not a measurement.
{"formula": "Sr2ScSbO6", "space_group": "I4/m", "property": "elastic stiffness", "method": {"name": "r²SCAN, from the stresses under small strains with the atoms relaxed, at 0 K", "program": "dft", "known_error": "In our tests of r²SCAN on semiconductors and insulators without moments, the bulk modulus was typically 6% from the measured one (167 crystals), and the shear modulus 4%, mostly too high (57)."}, "notes": ["The values leave out spin–orbit coupling.", "The remaining notes are on the crystal's structure and ground state.", "The gap in r²SCAN is typically 20 to 30% too narrow, by our tests."], "caution": "Some of these results are doubtful; see the notes after them.", "values": {"bulk_modulus_GPa": null, "shear_modulus_GPa": null, "young_modulus_GPa": null, "poisson_ratio": null, "elastically_stable": null, "elastic_constants_GPa": null, "density_g_per_cm3": 5.58}, "measured": ["Measured on Sr2ScSbO6 (tetragonal): density 5.49 g/cm³."], "structure": {"cell": {"a": 5.662, "c": 8.126}, "sites": [["Sr", "4d", 0, 0.5, 0.25], ["Sc", "2a", 0, 0, 0], ["Sb", "2b", 0, 0, 0.5], ["O", "4e", 0, 0, 0.2562], ["O", "8h", 0.2138, 0.2997, 0]], "relaxed_in": "r²SCAN", "starting_structure": "a calculated one from the Open Quantum Materials Database"}, "ground_state": {"method": "r²SCAN", "program": "dft", "energy_above_hull_meV_per_atom": 0, "magnetic_order": "none"}, "notes_on_the_results": {"notes": ["A strain of about 1% moves atoms by up to 0.30 Å, too far for the stresses to be taken as linear in it, so there are no reliable elastic constants. The crystal is very soft along that motion, or unstable. Atoms of the site O2, counting that element's sites in the structure's order, move furthest, one of them roughly along [012], under the strain ε₃ = −1%, ε₄ = −1.5%, ε₆ = −1.5% (x along a and y in the plane of a and b).", "A linear fit to the stresses all the same gives, in GPa, C₁₁ = 270, C₁₂ = 88.1, C₁₃ = 115, C₃₃ = 242, C₄₄ = 64.3, C₆₆ = 73.0, C₁₆ = 6.9 (atoms relaxed under strains of about 1%, x along a and y in the plane of a and b). Hill's mean of those gives a bulk modulus of 158 GPa and a shear modulus of 70.5 GPa. These numbers may be far off, and don't count as results."]}, "run_times": {"this_property": ["r²SCAN relaxation in a fixed cell for the elastic constants, 4 runs (10 atoms, 5×5×5 k-mesh): from 5 s (4 steps) to 17 s (7 steps) on 16 vCPUs, summing to 50 s."]}}